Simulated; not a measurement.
{"what": "The passage of one Bi atom through monolayer 1H-MoTe₂ with one Te vacancy in the upper face.", "series": ["Metals through monolayer 1H-MoTe₂ with one Te vacancy in the upper face (the metal changes)", "Bi through openings in monolayer 1H-MoTe₂ (the opening changes)", "Bi through sheets with one chalcogen vacancy in the upper face (the sheet changes)"], "method": "Plane-wave PAW DFT in our DFT code, with a smooth cutoff about 450 eV, Gaussian smearing of 0.01 eV, a dipole correction and a search for lower electronic states at each minimum and top. Structures, and every value that names no other method, are from r²SCAN+rVV10 on Γ alone, at its own lattice constant. The values of HSE06+rVV10, rev-vdW-DF2, RPBE are single points at those structures, and not their own minima or saddles. HSE06's rVV10 has our DFT code's own fitted damping. RPBE has no dispersion. Each value under energies includes the change that r²SCAN+rVV10 gave on a Γ-centred 3×3 k-mesh. The periodic cell is neutral, with one guest, and the sheet free-standing, with no substrate, metal film or field. Energies are static, with no zero-point or thermal terms, and with collinear spin and no spin–orbit coupling.", "search": "The learned potential PET-MAD-S 1.6 proposed the structures: it dropped the atom on up to ten spots of each face (or of one, where they're alike) and put it at 16 random places in the sheet, all within 2.6 Å of the defect's middle, and relaxed 13 ways through, of which 1 had its minima relaxed in DFT. The minima and tops given here were then relaxed in r²SCAN+rVV10, with every atom free and the cell fixed, the tops by a climbing elastic band. The atom was also dropped into the widest channel in r²SCAN+rVV10 itself. The path is the lowest over all those hops, which may be joined through copies by symmetry. Hops that looked far lower than the highest weren't climbed. No path was tried on which the atom stays behind in place of one of the sheet's, so a lower route may exist.", "lab_check": "The barriers are unchecked, as we found no measured one for a metal's passage through a known opening. Against related measurements, mostly on supported sheets or bulk crystals, r²SCAN+rVV10 missed two of our marks. Taking a top under the free atom's energy plus 0.3 eV as passable, it gave 4 of 5 reported outcomes (3 of them inferred with DFT's help), but not the only one that was blocked, Au at bilayer silica. For K on graphene it gave a binding 46% (0.46 eV) stronger, and a height just over 7% lower, than those on graphite, against marks of 25% and 7%. It met our marks on 6 bond lengths in graphene's holes (1.2% off on average; 4 are EXAFS fits of N-doped carbon powders) and on adatoms' sites and magnetism (5 of 6 right, but not Co's site).", "known_errors": "The search can miss a lower path or minimum. A second one, with other random starts and twice the effort, moved 5 of 58 random cases' barriers by over 0.1 eV: one down by 0.4 eV (53%), and four up by 8 to 14%. Another learned potential led DFT to a barrier over 0.1 eV lower in 2 of 27 (by 4 to 5%), and to such a deeper minimum in 1 of 28 (by 7% of its binding). Cells about twice as large moved 10 barriers by 0.05 eV on average (1.5% of their mean, but 45% of the smallest), and their binding energies by up to 7%, though the cases that depend most on the k-mesh weren't among them. In 4 cases VASP, on the same structures, differed by up to 0.02 eV in the barrier (at most 8%) and up to 0.13 eV in the binding energy (29% of that one).", "definitions": "A minimum counts if the guest has pulled none of the sheet's atoms from its place and lies within 3.4 Å of the defect's axis, or else only where no other was found. A landing is the lowest such one that an atom dropped from that side relaxed into, which can lie within the sheet, or at which the proposed paths stopped at over 2.3 Å from the middle on that side, if the way from there has the same top. A barrier is the path's top over that landing, so it leaves out the energy to get away again afterwards. The binding energy is the free atom's and the empty sheet's, less that of the deepest minimum that counts, which needn't lie on the path. A height is over the sheet's middle plane, as that lies about the atom. The solid metal is rhombohedral Bi.", "empty_sheet": {"cell": "Mo21Te41", "unstrained_lattice_constant_A": 3.54, "faces_are_alike": false, "widest_straight_channel_radius_to_the_nuclei_A": 1.93, "cell_moment_muB": {"r²SCAN+rVV10": 0.0, "HSE06+rVV10": 0.0, "rev-vdW-DF2": 0.0, "RPBE": 0.0}, "highest_filled_and_lowest_empty_level_from_the_upper_vacuum_eV": {"r²SCAN+rVV10": [-5.1, -4.12], "HSE06+rVV10": [-5.35, -3.97]}, "about": "This is the lowest form that was found from starts near the plain cut. One whose atoms have hopped to other sites could be lower.", "largest_move_as_the_opening_relaxed_A": 0.22}, "free_atom_moment_muB": {"r²SCAN+rVV10": 3.0, "HSE06+rVV10": 3.0, "rev-vdW-DF2": 3.0, "RPBE": 3.0}, "energies": {"barrier_from_above_eV": {"r²SCAN+rVV10": 5.75, "HSE06+rVV10": 5.8, "rev-vdW-DF2": 5.49, "RPBE": 5.34}, "barrier_from_below_eV": {"r²SCAN+rVV10": 2.49, "HSE06+rVV10": 2.37, "rev-vdW-DF2": 2.03, "RPBE": 2.32}, "binding_energy_eV": {"r²SCAN+rVV10": 3.62, "HSE06+rVV10": 4.23, "rev-vdW-DF2": 3.75, "RPBE": 2.72}, "top_over_the_free_atom_eV": {"r²SCAN+rVV10": 2.13, "HSE06+rVV10": 1.57, "rev-vdW-DF2": 1.74, "RPBE": 2.62}, "deepest_minimum_over_the_solid_metal_eV": {"r²SCAN+rVV10": -1.07}, "top_over_the_solid_metal_eV": {"r²SCAN+rVV10": 4.67}, "deepest_minimum_over_an_adatom_on_the_perfect_sheet_eV": {"r²SCAN+rVV10": -3.24, "HSE06+rVV10": -3.76, "rev-vdW-DF2": -3.3, "RPBE": -2.72}, "top_over_an_adatom_on_the_perfect_sheet_eV": {"r²SCAN+rVV10": 2.5, "HSE06+rVV10": 2.04, "rev-vdW-DF2": 2.2, "RPBE": 2.63}}, "agreement": {"barrier_from_above": "The 4 functionals span 0.46 eV (8% of r²SCAN+rVV10's value), and agree on the sign.", "binding_energy": "The 4 functionals span 1.51 eV (42% of r²SCAN+rVV10's value), and agree on the sign.", "top_over_the_free_atom": "The 4 functionals span 1.05 eV (49% of r²SCAN+rVV10's value), and agree on the sign."}, "rates": {"about": "log₁₀ of the passages a second of an atom at the upper landing, by Arrhenius's law with an assumed, and not calculated, attempt frequency of 10¹³ per second. It leaves out getting away on the far side, and the atom's leaving by easier ways.", "at_100_C": {"r²SCAN+rVV10": -64.7, "HSE06+rVV10": -65.3, "rev-vdW-DF2": -61.1, "RPBE": -59.1, "spread_in_decades": 6.2}, "at_400_C": {"r²SCAN+rVV10": -30.0, "HSE06+rVV10": -30.4, "rev-vdW-DF2": -28.1, "RPBE": -27.0, "spread_in_decades": 3.4}}, "landing_from_above": {"height_A": 2.04, "nearest_neighbours_A": {"Mo": [2.86, 2.86, 2.87]}, "guest_hirshfeld_moment_muB": 0.08, "guest_bader_charge_e": 0.03, "largest_move_of_a_sheet_atom_A": 0.2, "cell_moment_muB": {"r²SCAN+rVV10": 1.0, "HSE06+rVV10": 1.0, "rev-vdW-DF2": 1.0, "RPBE": 1.0}, "highest_filled_and_lowest_empty_level_from_the_upper_vacuum_eV": {"r²SCAN+rVV10": [-5.03, -4.79], "HSE06+rVV10": [-5.26, -4.72]}}, "landing_from_below": {"height_A": -4.58, "nearest_neighbours_A": {"Te": [2.92]}, "guest_hirshfeld_moment_muB": 1.8, "guest_bader_charge_e": 0.25, "largest_move_of_a_sheet_atom_A": 0.54, "cell_moment_muB": {"r²SCAN+rVV10": 1.0, "HSE06+rVV10": 3.0, "rev-vdW-DF2": 1.0, "RPBE": 1.0}, "highest_filled_and_lowest_empty_level_from_the_upper_vacuum_eV": {"r²SCAN+rVV10": [-4.86, -4.25], "HSE06+rVV10": [-5.29, -4.31]}}, "top_of_the_path": {"height_A": -1.98, "nearest_neighbours_A": {"Mo": [2.75], "Te": [2.77, 2.81, 3.02]}, "guest_hirshfeld_moment_muB": 0.06, "guest_bader_charge_e": 0.3, "sheet_bonds_opened": ["Mo–Te from 2.68 to 3.81 Å", "Mo–Te from 2.71 to 4.68 Å"], "sheet_bonds_made": ["Mo–Te from 4.31 to 2.98 Å", "Mo–Mo from 3.50 to 2.81 Å"], "largest_move_of_a_sheet_atom_A": 1.29, "cell_moment_muB": {"r²SCAN+rVV10": 1.0, "HSE06+rVV10": 1.0, "rev-vdW-DF2": 1.0, "RPBE": 1.0}, "highest_filled_and_lowest_empty_level_from_the_upper_vacuum_eV": {"r²SCAN+rVV10": [-4.7, -4.45], "HSE06+rVV10": [-4.92, -4.45]}, "energy_of_bending_the_sheet_alone_eV": 5.1}, "path": {"about": "From above to below, in r²SCAN+rVV10, without the finer mesh. Energies count from the landing from above, and the images' include the smearing's entropy.", "steps": [{"minimum_eV": 0.0, "height_A": 2.04, "nearest_neighbours_A": {"Mo": [2.86, 2.86, 2.87]}}, {"hop": "climbed", "top_eV": 5.66, "images_height_A": [2.04, 2.25, 1.15, 0.12, -0.69, -1.98, -3.54, -4.04, -4.58], "images_eV": [0.0, 2.23, 3.21, 3.63, 5.35, 5.66, 4.72, 4.29, 3.26], "images_cell_moment_muB": [1.0, 1.0, 1.0, 1.0, 1.0, 1.0, 1.0, 1.0, 1.0]}, {"minimum_eV": 3.26, "height_A": -4.58, "nearest_neighbours_A": {"Te": [2.92]}}], "crosses_this_far_from_the_axis_A": 1.8}, "structures": {"about": "Cartesian positions in Å, from r²SCAN+rVV10, of the guest and of 24 of the sheet's atoms about its way.", "cell": [[15.928, 3.065, 0.0], [-10.619, 12.261, 0.0], [0.0, 0.0, 18.0]], "empty": ["Mo -1.62 0.94 -0.09", "Te 0.00 0.00 -2.02", "Te -1.71 2.95 1.76", "Te -1.78 3.03 -1.82", "Mo 3.49 -2.02 -0.03", "Mo 1.62 0.93 -0.09", "Te 3.41 0.00 1.76", "Te 3.51 0.03 -1.82", "Mo 0.00 4.03 -0.03", "Te 1.71 2.94 1.76", "Te 1.78 3.02 -1.81", "Mo 5.28 1.02 0.01", "Mo 3.53 4.06 0.02", "Te 5.30 3.05 1.82", "Te 5.32 3.07 -1.76", "Mo -3.49 -2.02 -0.03", "Te -1.70 -2.95 1.76", "Te -1.73 -3.06 -1.82", "Te -3.40 0.01 1.76", "Te -3.51 0.03 -1.81", "Mo 1.75 -5.08 0.02", "Mo -0.01 -1.87 -0.09", "Te 1.69 -2.94 1.76", "Te 1.72 -3.06 -1.81"], "landing_from_above": ["Bi 0.00 0.00 2.02", "Mo -1.73 1.01 -0.04", "Te 0.00 0.00 -1.82", "Te -1.74 3.04 1.79", "Te -1.76 3.07 -1.81", "Mo 3.54 -2.04 0.01", "Mo 1.72 1.06 -0.01", "Te 3.50 0.02 1.78", "Te 3.53 0.01 -1.78", "Mo 0.03 4.07 -0.01", "Te 1.77 3.06 1.81", "Te 1.78 3.08 -1.82", "Mo 5.31 1.03 0.01", "Mo 3.54 4.09 0.00", "Te 5.31 3.07 1.80", "Te 5.32 3.07 -1.79", "Mo -3.51 -2.07 -0.01", "Te -1.77 -3.06 1.81", "Te -1.78 -3.08 -1.82", "Te -3.50 -0.02 1.78", "Te -3.53 -0.01 -1.80", "Mo 1.76 -5.11 0.00", "Mo -0.06 -2.02 -0.01", "Te 1.74 -3.04 1.78", "Te 1.75 -3.06 -1.78"], "landing_from_below": ["Bi 0.02 0.02 -4.39", "Mo -1.93 1.17 -0.09", "Te -0.02 -0.01 -1.48", "Te -1.74 3.04 1.83", "Te -1.78 3.12 -1.91", "Mo 3.44 -1.99 -0.02", "Mo 1.90 1.10 -0.07", "Te 3.48 -0.01 1.82", "Te 3.57 0.00 -1.87", "Mo 0.00 3.98 -0.02", "Te 1.73 3.02 1.82", "Te 1.78 3.09 -1.87", "Mo 5.29 0.94 0.01", "Mo 3.47 4.11 0.01", "Te 5.29 3.05 1.76", "Te 5.30 3.06 -1.73", "Mo -3.46 -2.00 -0.01", "Te -1.73 -3.02 1.81", "Te -1.80 -3.10 -1.88", "Te -3.48 0.01 1.81", "Te -3.59 -0.01 -1.88", "Mo 1.84 -5.05 0.00", "Mo 0.04 -2.26 -0.09", "Te 1.76 -3.03 1.83", "Te 1.81 -3.10 -1.90"], "top_of_the_path": ["Bi 1.62 0.39 -2.28", "Mo -1.76 0.61 -0.24", "Te -0.99 -0.41 -2.75", "Te -1.50 2.71 1.68", "Te -1.63 2.98 -1.66", "Mo 3.61 -2.08 -0.29", "Mo 0.71 1.57 0.03", "Te 3.10 0.21 1.17", "Te 4.35 -0.27 -2.26", "Mo 0.10 4.31 0.09", "Te 1.82 3.18 1.92", "Te 1.82 3.36 -1.76", "Mo 5.41 1.06 -0.08", "Mo 3.63 4.14 0.10", "Te 5.32 2.99 1.88", "Te 5.36 3.15 -1.76", "Mo -3.59 -2.10 -0.05", "Te -1.65 -2.91 1.65", "Te -1.93 -3.29 -1.90", "Te -3.41 -0.08 1.77", "Te -3.84 -0.07 -1.87", "Mo 1.77 -5.08 -0.03", "Mo -0.22 -1.88 -0.42", "Te 1.64 -2.78 1.46", "Te 1.73 -3.14 -1.99"]}, "run_times": ["relaxation with r²SCAN+rVV10 in our DFT code (3 atoms): 9 s on 8 vCPUs (AMD EPYC).", "starting structures, relaxed by the learned potential PET-MAD-S 1.6 (62 atoms): 33 s on 4 vCPUs (AMD EPYC).", "r²SCAN+rVV10 relaxations in our DFT code, with searches for lower electronic states, 19 runs (62 to 63 atoms): 121 to 1,094 s each on 16 vCPUs (AMD EPYC, AMD EPYC 9755, Intel Xeon).", "a search for resting places and paths, by the learned potential PET-MAD-S 1.6 (63 atoms): 785 s on 8 vCPUs (Intel Xeon).", "r²SCAN+rVV10 climbing elastic band in our DFT code, with a search for lower electronic states at its top (63 atoms): 3,730 s on 16 vCPUs (Intel Xeon).", "single points in our DFT code, with searches for lower electronic states, by r²SCAN+rVV10, rev-vdW-DF2, RPBE, 5 runs (1 to 63 atoms): 51 to 2,055 s each on 16 vCPUs (AMD EPYC, Intel Xeon).", "HSE06+rVV10 single point in our DFT code, started from r²SCAN+rVV10's, with searches for lower electronic states, 3 runs (63 atoms): 63 to 92 s each on one H100.", "single points in our DFT code, with searches for lower electronic states, by r²SCAN+rVV10 (62 atoms): 2,018 s on 16 vCPUs (Intel Xeon).", "HSE06+rVV10 single point in our DFT code, started from r²SCAN+rVV10's, with searches for lower electronic states, 2 runs (1 to 62 atoms): 17 to 49 s each on one H200.", "r²SCAN+rVV10 relaxation of the solid metal in our DFT code (2 atoms): 22 s on 8 vCPUs (AMD EPYC)."]}